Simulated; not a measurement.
{"formula": "PtAg6Au", "space_group": "P4/mmm", "property": "electric field gradients and quadrupole couplings", "method": {"name": "r²SCAN", "program": "dft", "known_error": "These runs use's own PAW data, which differ from the ground state's."}, "notes": ["The gradients are for atoms at rest. Vzz is the tensor's principal value of largest size. A coupling is the size of eQVzz/h, for the isotope's tabulated quadrupole moment Q (Stone, IAEA, INDC(NDS)-0833, 2021). A site's number counts its element's sites in the structure's order.", "Spin–orbit coupling is left out, which can move the gradients at and beside Pt and Au. In our tests it moved some heavy elements' by next to nothing, and Bi's in Bi₂Se₃ by over half."], "caution": "Some of these results are doubtful; see the notes after them.", "values": {"sites": {"Pt": {"Vzz_1e21_V_per_m2": null}, "Ag1": {"Vzz_1e21_V_per_m2": 5.61, "asymmetry": 0.0}, "Ag2": {"Vzz_1e21_V_per_m2": 3.2, "asymmetry": 0.0}, "Ag3": {"Vzz_1e21_V_per_m2": 4.34, "asymmetry": 0.09}, "Au": {"Vzz_1e21_V_per_m2": -0.93, "asymmetry": 0.0, "Vzz_axis": "along c", "isotope": "197Au", "quadrupole_coupling_size_MHz": 12.3, "highest_NQR_line_MHz": 6.17}}}, "structure": {"cell": {"a": 4.077, "c": 8.155}, "sites": [["Pt", "1a", 0, 0, 0], ["Ag", "1c", 0.5, 0.5, 0], ["Ag", "1d", 0.5, 0.5, 0.5], ["Ag", "4i", 0, 0.5, 0.2461], ["Au", "1b", 0, 0, 0.5]], "relaxed_in": "r²SCAN", "starting_structure": "a calculated one from the Alexandria database"}, "ground_state": {"method": "r²SCAN", "program": "dft", "energy_above_hull_meV_per_atom": 7, "magnetic_order": "none"}, "notes_on_the_results": {"notes": ["In 10²¹ V/m², Vzz comes out as +0.31 (asymmetry 0.00) at Pt. That isn't given as a value, since it changes much with the k-points.", "At Au, a coarser mesh of k-points changes the gradient by 17%.", "By Löwdin's projections in the DFT code, Au's d orbitals hold 9.80 electrons, and dxy + dx²−y² − (dxz + dyz)/2 − dz² is 0.00, with z along the axis of Vzz. These counts move charge from anions to cations, so they compare only between sites with like neighbours, and to about 0.03 electron. A positive imbalance makes Vzz more positive, but uneven p orbitals, which aren't counted, often outweigh it.", "The gradient at Au is less sure than the known error says. Those of linear gold(I) were 11 to 38% too small, and those of square-planar gold(III) up to 1.9 mm/s off, most of all where the measured one is near zero.", "At Ag1, Ag2 and Ag3, a coarser mesh of k-points may change the gradient by up to a quarter, or by 0.04 × 10²¹ V/m² where it is small."]}, "run_times": {"this_property": ["r²SCAN single point with electric field gradients (8 atoms, 2,744 k-points): 45 s on 4 vCPUs (Intel Xeon).", "r²SCAN single point with electric field gradients on a coarser k-mesh as a check (8 atoms, 1,352 k-points): 72 s on 4 vCPUs (Intel Xeon).", "r²SCAN single point (8 atoms, 648 k-points): 19 s on 4 vCPUs (AMD EPYC).", "Together these used 9.1 vCPU-minutes."]}}